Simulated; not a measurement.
{"formula": "CsTlCuCl4", "space_group": "P2_1/m", "property": "magnetic ground state among collinear orders", "method": {"name": "r²SCAN+U+rVV10 (U = 3 eV on Cu)", "program": "dft", "known_error": "It can choose the wrong order, or give one to a crystal that really has none, and on three antiferromagnets of divalent Cu in our tests, r²SCAN with a U made the strongest coupling 1.3 to 1.9 times the measured one. Its competing phases and elements may have used any of our builds. Put on one zero, their energies agreed within 0.13 meV per atom in nine of ten, but about one magnetic run in fifty ended in another state."}, "notes": ["The moments are spins alone, and a site's is that within a sphere whose radius is about 0.4 of its atom's shortest bond.", "A label such as Cl1 counts that element's sites, in the structure's order.", "The values with spin–orbit coupling rest on a further run, with no atom moved and the spins started along c. All the others leave it out.", "In our tests on five chlorides and bromides, the gap in r²SCAN with a U was up to 1.5 eV too narrow.", "Where Cu is beyond divalent, the gap and the moments can be false: r²SCAN with a U gave both to LaCuO₃, whose films are paramagnetic metals (Wang et al., arXiv:2504.07369, 2025)."], "caution": "Some of these results are doubtful; see the notes after them.", "structure": {"cell": {"a": 6.093, "b": 7.271, "c": 9.347, "beta": 100.46}, "sites": [["Cs", "2e", 0.248, 0.25, 0.4111], ["Tl", "2e", 0.6723, 0.25, 0.9671], ["Cu", "2e", 0.1129, 0.25, 0.7949], ["Cl", "2e", 0.1996, 0.25, 0.0397], ["Cl", "2e", 0.8063, 0.25, 0.625], ["Cl", "4f", 0.2682, 0.5182, 0.7473]], "relaxed_in": "r²SCAN+U+rVV10 (U = 3 eV on Cu)", "starting_structure": "a calculated one from the Alexandria database"}, "values": {"magnetic_order": "antiferromagnetic", "kind_of_order_is_decided_in_this_method": true, "net_moment_μB_per_formula_unit": 0.0, "site_moments_μB": {"Cu": [0.59, -0.59], "Cl1": [0.06, -0.06], "Cl2": [0.08, -0.08], "Cl3": [0.07, -0.07]}, "with_spin_orbit": {"sizes_of_spin_moments_μB": {"Cu": 0.59}}, "without_it_on_the_same_k_points": {"sizes_of_spin_moments_μB": {"Cu": 0.59}}, "list_of_orders": [{"order": "the ground state's order (spins opposed in half of the Cu–Cu pairs at 5.63 Å, all at 6.09 Å and half at 6.54 Å)", "energy_meV_per_magnetic_atom": -1.1}, {"order": "spins opposed in half of the Cu–Cu pairs at 5.63 Å, none at 6.09 Å and half at 6.54 Å", "energy_meV_per_magnetic_atom": -0.8}, {"order": "spins opposed in none of the Cu–Cu pairs at 5.63 Å, all at 6.09 Å and all at 6.54 Å", "energy_meV_per_magnetic_atom": -0.5}, {"order": "spins opposed in all of the Cu–Cu pairs at 5.63 Å, all at 6.09 Å and all at 6.54 Å", "energy_meV_per_magnetic_atom": -0.5}, {"order": "parallel spins", "energy_meV_per_magnetic_atom": 0}]}, "ground_state": {"method": "r²SCAN+U+rVV10", "program": "dft", "energy_above_hull_meV_per_atom": 37}, "notes_on_the_results": {"notes": ["By their coarse meshes of k-points, the list's energies can be several meV off.", "Spins are opposed in half of the Cu–Cu pairs at 5.63 Å and in all at 6.09 Å. The spins form (1 1 −2) layers 1.6 to 1.9 Å apart, two up and two down.", "This is the lowest state found from 11 collinear starts. The list's distances and energies, per Cu, are from rougher runs with fewer k-points, on the structure relaxed from parallel spins. With the full k-points, and relaxed only where that promised a gain, this state lies 1.1 meV per Cu below parallel spins. Relaxing this order promised next to no gain, so its structure is the one to which the parallel start relaxed. The list leaves out further states, from −0.3 up.", "The electrons with a U may settle in several states, and this is the lowest that a search found in this cell."]}}